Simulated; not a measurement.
{"formula": "Nd3N2SeBr", "space_group": "Pnma", "property": "orbital make-up of the electronic states", "method": {"name": "r²SCAN+rVV10, with Löwdin's projections of the states", "program": "our DFT code", "known_error": "In our tests on 61 crystals, our DFT code and VASP agreed within 0.05 eV on a centre and 1 point on a share nine times in ten, but another choice of orbitals often changes a share by 10 to 60% of itself, and typically moves a centre by 0.1 eV, or by 0.3 for an early metal's d and 0.7 for a metal's p."}, "notes": ["Our DFT code projects the states on free atoms' orbitals, made orthogonal by Löwdin's method, and our own script averages over energy, so counts and shares are approximate.", "A shell's centre is the mean energy of the middle 80% of its filled states, over all its element's atoms, and its marks are the means around their 10% and 90% points. Its count includes its share of the bonds, so a formally empty shell has one too.", "What a shell has below the lowest energy that is counted, as in the 2s bands of N, O and F, is left out, so its count can be short.", "Energies are from the valence-band top, and states are counted down to −12 eV. A shell may have gaps between its marks, so its centre is a mean and needn't be a level. Weight in a distant band can pull a mark far out, and the centre too.", "The shares of the highest filled and the lowest empty state are means over any states that are degenerate with them. Those within 0.3 eV can differ, since a flatter band nearby can outweigh that state.", "The rest of the states lies in shells that aren't named, such as most elements' outer s, or in no orbital, as between the atoms. Most metals' empty p shells aren't projected on, so their neighbours' counts and shares take in part of that weight.", "The d shell of Nd is wide enough to take in part of the neighbours' states, so its weight in the filled states can be too high.", "These states are calculated without spin–orbit coupling, which would split Br 4p and Se 4p.", "The remaining notes are on the crystal's structure and ground state.", "Nd is calculated as trivalent, with its 4f electrons held in the core, so their moment and levels are left out. Its PAW file is pslibrary's, regenerated with an added f projector that was set by agreement with VASP.", "The gap in r²SCAN+rVV10 is typically 20 to 30% too narrow, by our tests."], "structure": {"cell": {"a": 13.19, "b": 4.099, "c": 12.599}, "sites": [["Nd", "4c", 0.0225, 0.25, 0.1151], ["Nd", "4c", 0.1981, 0.25, 0.8445], ["Nd", "4c", 0.4108, 0.25, 0.1101], ["N", "4c", 0.0528, 0.25, 0.9331], ["N", "4c", 0.3567, 0.25, 0.2721], ["Se", "4c", 0.4352, 0.25, 0.8539], ["Br", "4c", 0.257, 0.25, 0.5593]], "relaxed_in": "r²SCAN+rVV10", "starting_structure": "a calculated one from the Materials Project"}, "values": {"filled_shells": {"Nd 5d": {"electrons_per_atom": 1.7, "centre_eV": -2.23, "lower_mark_eV": -7.8, "upper_mark_eV": -0.8}, "N 2p": {"electrons_per_atom": 4.0, "centre_eV": -1.28, "lower_mark_eV": -2.2, "upper_mark_eV": -0.3}, "Se 4p": {"electrons_per_atom": 4.8, "centre_eV": -2.39, "lower_mark_eV": -3.1, "upper_mark_eV": -1.2}, "Br 4p": {"electrons_per_atom": 5.4, "centre_eV": -4.36, "lower_mark_eV": -4.8, "upper_mark_eV": -3.1}}, "shares_within_0.3_eV_of_the_valence_band_top_percent": {"N 2p": 73, "Nd 5d": 17, "Se 4p": 2, "Br 4p": 2, "the rest": 6}, "shares_within_0.3_eV_of_the_conduction_band_bottom_percent": {"Nd 5d": 82, "Se 4p": 6, "N 2p": 3, "Br 4p": 3, "the rest": 7}, "shares_of_the_highest_filled_state_percent": {"N 2p": 76, "Nd 5d": 13, "Se 4p": 3, "Br 4p": 1, "the rest": 7}, "shares_of_the_lowest_empty_state_percent": {"Nd 5d": 81, "Se 4p": 6, "Br 4p": 3, "N 2p": 2, "the rest": 8}}, "ground_state": {"method": "r²SCAN+rVV10", "program": "our DFT code", "energy_above_hull_meV_per_atom": 98, "magnetic_order_without_4f_moments": "none"}, "run_times": {"this_property": ["Our DFT code, r²SCAN+rVV10 single point with density of states (28 atoms, 54 k-points, 350-point k-mesh for the density of states): 91 s on 16 vCPUs (AMD EPYC)."]}}